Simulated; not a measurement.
{"property": "core-level binding energies and their shifts (XPS)", "surface": "bare TiN(100)", "species": "benzotriazole (benzotriazole), adsorbed whole. 2 of its N are each bonded to 1 Ti of the surface.", "structure_from": "r²SCAN+rVV10 in our DFT code relaxed it, after a search with a learned potential. It's the lowest structure found in which the adsorbate stays whole, and its reactions, which may lead lower, weren't searched for. In that functional it lies at -1.62 eV from the clean slab and the free adsorbate.", "series": ["Core levels after adsorption of aromatic rings on bare TiN(100), changing the ring", "Core levels after adsorption of benzotriazole on the bare (100) faces of cubic nitrides and carbides, changing the compound", "Core levels after adsorption of benzotriazole on the metals, nitrides and oxides that meet in selective deposition, changing the surface"], "slab": "The slab was cut from the bulk crystal, with 4 atomic layers. The lowest 2 are held at the bulk's places. Here its cell has 52 Ti, 55 N, 6 C and 5 H in all, on 1.16 nm², which makes 0.86 of the added species per nm².", "definition": "A binding energy is the energy that takes one electron out of that atom's core shell, with the other electrons relaxed and the nuclei held, as in the main line of an X-ray photoelectron spectrum (XPS). It counts from the Fermi level. For a shift from a gas, the clean face's work function is added. A shift is this line less the other, so that a positive one is a higher binding energy. Its initial-state part is the change in the depth of the shell's Kohn–Sham level without a hole, and its final-state part is the rest, which is negative where the hole is better screened. Satellites, multiplets and vibrations are left out.", "method": "Plane-wave PAW DFT in VASP 6.6.1, in r²SCAN, RPBE and PBEsol, all on that one structure, with a cutoff of 450 eV, real-space projectors, Gaussian smearing of 0.15 eV, a Γ-centred 3×3 mesh, and the Coulomb kernel cut off across the vacuum. The PAW files are Ti_sv, N_GW, C and H. Each energy is the difference of two self-consistent total energies, with and without the hole (ΔSCF). The hole is spherical and has no spin, and the rest of the core is frozen. The runs have no spin. The electron goes to the Fermi level. Our own classical correction, for a charge and its mirror image with the calculated dipole, takes out the repulsion of the hole's periodic images. Charges are Bader's, from critic2, and count the hole's own. They're only a rough guide to a shift, since a hole makes its atom's basin swell, and the border between two atoms of one element moves easily. So a species' gain of Bader electrons overstates what the hole draws from the slab, most of all where its atom is bonded to the surface. A bond here is a distance within about 0.4 Å of the sum of two covalent radii.", "scale": "The calculation gives only differences, so each functional is made to match one measured line of each element, which no shift depends on: N 1s at 405.52 eV in NH3 gas (as given by Jana and Herbert, 2023); C 1s at 290.84 eV in CH4 gas (as given by Wang and Chong, 2025); Ti 2p3/2 at 453.8 eV from the Fermi level in titanium (as given by the X-Ray Data Booklet).", "known_errors": "Our lab check was on faces of metals, clean and with atoms or small molecules. r²SCAN missed 19 measured shifts of the substrate's own top atoms by 0.07 eV on average, or 20% of their mean size (RPBE by 0.06 eV and PBEsol by 0.06 eV), and by 0.1 at most, and had the right sign in 15 of the 15 of 0.2 eV or more. It missed 34 binding energies by 0.20 eV on average, or 0.05% (RPBE by 0.26 eV and PBEsol by 0.27 eV), and by 0.7 at most. In a change of those from one species or surface to another it missed by 0.29 eV, or 23% of the changes' mean size. That met our own marks. It had no case like this one, with such a species on this sort of substrate, so these values' errors may be larger. The scale of Ti is set in a metallic crystal, and carries over to other materials less well. On such scales r²SCAN's binding energies of gases were off from measurements by -0.1 to +0.1 eV for Sn, -1.2 to -0.3 eV for Ti, -1.1 to -0.3 eV for Cr, +0.3 to +0.4 eV for Fe and +0.2 to +0.9 eV for Co (at most 0.3%), and no other element was tested. A distance between such a line and another element's has that error too, and shifts between like compounds should be surer. On the molecules by which we chose the PAW files, r²SCAN's shifts differed on average from those of all-electron PySCF, whose whole core relaxes, by 0.04 eV for N (1%; 8 molecules; 0.02 eV in the final-state part alone), 0.05 eV for C (1%; 10 molecules; 0.03 eV in the final-state part alone) and 0.09 eV for Ti (3%; 3 molecules; 0.10 eV in the final-state part alone). In tests on Al, Cu or Ru, a line moved by 0.02 eV on average and 0.07 at most with the holes twice as far apart, at the same coverage (6 holes, in PBEsol); by 0.01 eV on average and 0.02 at most with a finer k-mesh (6 holes, in PBEsol); by 0.04 eV on average and 0.14 at most with a cutoff of 600 eV and exact projectors (6 holes, in r²SCAN). At the top of a tall species the holes' distance moved one by 0.11 eV. No thicker slab of a metal was tested. No shift of a surface species from a free molecule was checked against measurements, and such a one also has the error of the face's vacuum level. The lines are for this coverage, and include the field of the species in the other cells. In three PBEsol tests outside metals, a quarter of the coverage moved a line by 0.14 to 0.37 eV, or 14 to 27% of the species' change to the vacuum level. A line also depends on its structure: bonds 0.02 Å shorter moved one molecule's Hf 4f by 0.22 eV.", "substrate": {"about": "Its own lines are of a hole in a supercell of 128 atoms of the bulk crystal, at the slab's calculated lattice. The scales' crystals have lattices of their own, so even a pure metal's line can differ a little from the one that sets its scale.", "binding_energy_eV": {"Ti 2p3/2": {"r²SCAN": 454.73, "RPBE": 454.75, "PBEsol": 454.76}, "N 1s": {"r²SCAN": 397.22, "RPBE": 397.22, "PBEsol": 397.43}}, "clean_face's_work_function_eV": {"r²SCAN": 2.71, "RPBE": 2.63, "PBEsol": 2.91}, "work_function_with_the_species_in_r²SCAN_eV": 2.5}, "lines": [{"line": "N 1s", "atom": "N1", "which_is": "N in benzotriazole, bonded to 2 N, and to Ti of the surface", "atoms_like_it_with_itself": 1, "bond_lengths_ang": {"N": [1.34, 1.37], "surface Ti": [2.18]}, "height_over_the_clean_face's_outermost_heavy_atom_ang": 2.0, "binding_energy_eV": {"r²SCAN": 399.67, "RPBE": 399.65, "PBEsol": 399.89}, "shifts": [{"from": "the substrate's own line", "eV": {"r²SCAN": 2.45, "RPBE": 2.43, "PBEsol": 2.45}, "initial-state_part_in_r²SCAN_eV": 2.74, "final-state_part_in_r²SCAN_eV": -0.29}, {"from": "free benzotriazole's N bonded to 2 N", "eV": {"r²SCAN": -3.78, "RPBE": -3.72, "PBEsol": -3.43}, "initial-state_part_in_r²SCAN_eV": -0.06, "final-state_part_in_r²SCAN_eV": -3.72}], "in_r²SCAN": {"bader_charge_without_and_with_the_hole_e": [-0.27, -0.55], "species'_gain_of_bader_electrons_with_the_hole": 1.05, "correction_for_the_hole's_images_already_included_eV": -0.01}}, {"line": "C 1s", "atom": "C2", "which_is": "C in benzotriazole, bonded to N and 2 C", "atoms_like_it_with_itself": 1, "bond_lengths_ang": {"N": [1.36], "C": [1.39, 1.41]}, "height_over_the_clean_face's_outermost_heavy_atom_ang": 3.3, "binding_energy_eV": {"r²SCAN": 286.06, "RPBE": 285.94, "PBEsol": 286.08}, "shifts": [{"from": "free benzotriazole's C bonded to N and 2 C (the one at 291.17 eV in r²SCAN, 1.38, 1.40 and 1.41 Å from its heavy neighbours)", "eV": {"r²SCAN": -2.41, "RPBE": -2.47, "PBEsol": -2.29}, "initial-state_part_in_r²SCAN_eV": 0.1, "final-state_part_in_r²SCAN_eV": -2.51}], "in_r²SCAN": {"bader_charge_without_and_with_the_hole_e": [0.39, -0.82], "species'_gain_of_bader_electrons_with_the_hole": 0.9, "correction_for_the_hole's_images_already_included_eV": 0.0}}, {"line": "C 1s", "atom": "C3", "which_is": "C in benzotriazole, bonded to N and 2 C", "atoms_like_it_with_itself": 1, "bond_lengths_ang": {"N": [1.36], "C": [1.39, 1.41]}, "height_over_the_clean_face's_outermost_heavy_atom_ang": 4.2, "doubt": "With a hole in every cell the work function is under 2 eV, so the species probably draws too many electrons. In one such test, putting the holes twice as far apart cut those by 30%, and the line by 0.11 eV. The hole draws much of an electron from the slab, although it lies over 4 Å above the surface. That state may be weak in a spectrum, whose main line would then lie higher.", "binding_energy_eV": {"r²SCAN": 286.5, "RPBE": 286.38, "PBEsol": 286.52}, "shifts": [{"from": "free benzotriazole's C bonded to N and 2 C (the one at 291.79 eV in r²SCAN, 1.36, 1.39 and 1.41 Å from its heavy neighbours)", "eV": {"r²SCAN": -2.58, "RPBE": -2.63, "PBEsol": -2.45}, "initial-state_part_in_r²SCAN_eV": -0.1, "final-state_part_in_r²SCAN_eV": -2.48}], "in_r²SCAN": {"bader_charge_without_and_with_the_hole_e": [0.36, -0.82], "species'_gain_of_bader_electrons_with_the_hole": 0.92, "correction_for_the_hole's_images_already_included_eV": -0.01}}, {"line": "N 1s", "atom": "N4", "which_is": "N in benzotriazole, bonded to N and C, and to Ti of the surface", "atoms_like_it_with_itself": 1, "bond_lengths_ang": {"N": [1.34], "C": [1.36], "surface Ti": [2.21]}, "height_over_the_clean_face's_outermost_heavy_atom_ang": 2.0, "binding_energy_eV": {"r²SCAN": 399.27, "RPBE": 399.24, "PBEsol": 399.45}, "shifts": [{"from": "the substrate's own line", "eV": {"r²SCAN": 2.05, "RPBE": 2.02, "PBEsol": 2.01}, "initial-state_part_in_r²SCAN_eV": 1.86, "final-state_part_in_r²SCAN_eV": 0.19}, {"from": "free benzotriazole's N bonded to N and C", "eV": {"r²SCAN": -3.2, "RPBE": -3.17, "PBEsol": -2.91}, "initial-state_part_in_r²SCAN_eV": 0.23, "final-state_part_in_r²SCAN_eV": -3.43}], "in_r²SCAN": {"bader_charge_without_and_with_the_hole_e": [-0.79, -0.9], "species'_gain_of_bader_electrons_with_the_hole": 0.95, "correction_for_the_hole's_images_already_included_eV": 0.0}}, {"line": "N 1s", "atom": "N5", "which_is": "N in benzotriazole, bonded to H, C and N", "atoms_like_it_with_itself": 1, "bond_lengths_ang": {"H": [1.0], "C": [1.36], "N": [1.37]}, "height_over_the_clean_face's_outermost_heavy_atom_ang": 3.3, "binding_energy_eV": {"r²SCAN": 401.18, "RPBE": 401.13, "PBEsol": 401.25}, "shifts": [{"from": "the substrate's own line", "eV": {"r²SCAN": 3.97, "RPBE": 3.92, "PBEsol": 3.82}, "initial-state_part_in_r²SCAN_eV": 3.21, "final-state_part_in_r²SCAN_eV": 0.76}, {"from": "free benzotriazole's N bonded to H, C and N", "eV": {"r²SCAN": -3.03, "RPBE": -3.02, "PBEsol": -2.82}, "initial-state_part_in_r²SCAN_eV": -0.14, "final-state_part_in_r²SCAN_eV": -2.89}], "in_r²SCAN": {"bader_charge_without_and_with_the_hole_e": [-0.88, -0.99], "species'_gain_of_bader_electrons_with_the_hole": 0.92, "correction_for_the_hole's_images_already_included_eV": -0.01}}, {"line": "C 1s", "atom": "C6", "which_is": "C in benzotriazole, bonded to H and 2 C", "atoms_like_it_with_itself": 4, "bond_lengths_ang": {"H": [1.08], "C": [1.39, 1.39]}, "height_over_the_clean_face's_outermost_heavy_atom_ang": 3.9, "binding_energy_eV": {"r²SCAN": 284.54, "RPBE": 284.49, "PBEsol": 284.6}, "shifts": [{"from": "free benzotriazole's C bonded to H and 2 C (the mean of 4 such atoms, at 290.61 eV in r²SCAN, which lie from 290.48 to 290.77)", "eV": {"r²SCAN": -3.36, "RPBE": -3.38, "PBEsol": -3.19}, "initial-state_part_in_r²SCAN_eV": -0.39, "final-state_part_in_r²SCAN_eV": -2.97}], "in_r²SCAN": {"bader_charge_without_and_with_the_hole_e": [0.04, -1.24], "species'_gain_of_bader_electrons_with_the_hole": 0.95, "range_of_the_like_atoms'_initial-state_shifts_from_this_one_eV": [-0.05, 0.16], "correction_for_the_hole's_images_already_included_eV": 0.0}}, {"line": "Ti 2p3/2", "atom": "Ti7", "which_is": "surface Ti bonded to 5 N, and to N of the species", "atoms_like_it_with_itself": 2, "bond_lengths_ang": {"N": [2.12, 2.13, 2.13, 2.14, 2.14], "species N": [2.18]}, "height_over_the_clean_face's_outermost_heavy_atom_ang": 0.0, "binding_energy_eV": {"r²SCAN": 454.85, "RPBE": 454.85, "PBEsol": 454.84}, "shifts": [{"from": "the substrate's own line", "eV": {"r²SCAN": 0.12, "RPBE": 0.09, "PBEsol": 0.08}, "initial-state_part_in_r²SCAN_eV": 0.19, "final-state_part_in_r²SCAN_eV": -0.07}], "in_r²SCAN": {"bader_charge_without_and_with_the_hole_e": [1.86, 1.49], "range_of_the_like_atoms'_initial-state_shifts_from_this_one_eV": [0.0, 0.07], "correction_for_the_hole's_images_already_included_eV": 0.0}}], "agreement_of_the_functionals": {"shifts_whose_sign_they_agree_on": 9, "shifts_whose_sign_they_disagree_on": 0, "other_shifts_within_0.1_eV_of_zero_in_one_or_more": 1, "their_mean_span": "0.16 eV, or 6% of the shifts' mean size"}, "clean_face's_top_atoms'_binding_energies_in_r²SCAN_eV": ["N bonded to 5 Ti, 0.0 Å deep: 396.83", "Ti bonded to 5 N, 0.2 Å deep: 454.80", "N bonded to 6 Ti, 2.2 Å deep: 397.44", "Ti bonded to 6 N, 2.2 Å deep: 454.55"], "structure": {"about": "In Å, with z along the outward normal. The atoms with lines are numbered, and the rest of the species and the slab's nearest atoms follow.", "cell_ang": [[10.77, 0.0, 0.0], [0.0, 10.77, 0.0], [0.0, 0.0, 24.0]], "atoms": ["N1 0.00 0.00 0.00", "C2 1.43 -1.02 1.33", "C3 0.47 -0.42 2.16", "N4 1.12 -0.75 0.03", "N5 -0.39 0.20 1.30", "C6 2.49 -1.75 1.87", "Ti7 -0.67 0.46 -2.03", "C 2.54 -1.85 3.26", "C 1.58 -1.25 4.08", "C 0.52 -0.52 3.55", "H 3.34 -2.42 3.72", "H 1.66 -1.36 5.15", "H -0.22 -0.05 4.18", "H -1.21 0.74 1.48", "H 3.23 -2.22 1.23", "N -0.68 0.47 -4.14", "N 1.41 0.91 -2.12", "N -0.29 -1.64 -2.12", "N -2.76 0.05 -1.99", "N -1.10 2.55 -2.00", "Ti 1.79 -1.18 -2.03", "Ti -0.26 -1.58 -4.17", "Ti 1.37 0.86 -4.17", "Ti -2.73 0.06 -4.16", "Ti -1.10 2.52 -4.16", "Ti 0.98 2.96 -2.17", "Ti -3.16 2.12 -2.16", "Ti -2.35 -2.02 -2.17", "N 2.22 -3.27 -2.00", "N 3.88 -0.77 -2.00"]}, "run_times": ["the ground state of a slab in VASP, in PBEsol and then RPBE and then r²SCAN (118 atoms): 2,357 s on 16 vCPUs (AMD EPYC).", "a core hole of a slab in VASP, in PBEsol and then RPBE and then r²SCAN, 7 runs (118 atoms): 2,428 to 4,473 s each on 16 vCPUs (AMD EPYC, Intel Xeon)."]}